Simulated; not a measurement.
{"formula": "Y12ZrIn3", "space_group": "P4/mmm", "property": "plasma frequency and Fermi velocity", "method": {"name": "r²SCAN", "program": "The DFT code and BoltzTraP2 26.3.1", "known_error": "In our tests on 28 metals, its plasma frequencies missed the measured ones by 13% in the median and were mostly too high, most of all in the magnets Fe and FeSn, at 1.7 and 2.6 times the measured."}, "notes": ["BoltzTraP2 interpolated the bands from 795 irreducible k-points. The sums over the Fermi surface are at 300 K, without spin–orbit coupling. The plasma frequency is Drude's, unscreened. All electrons are taken to have one mean free path λ, which isn't calculated. Correlations that make electrons heavier are left out.", "These are the figures of the magnetic order that is given, and can change much with that order.", "The remaining notes are on the crystal's structure and ground state.", "r²SCAN can give a metal moments that are too large, or that the real one lacks, and can choose the wrong order."], "values": {"plasma_frequency_eV": 1.78, "rms_fermi_velocity_1e5_m_per_s": 2.1, "resistivity_times_mean_free_path_1e-16_ohm_m2": 37.0, "lowest_plasma_frequency_eV": 1.77, "highest_plasma_frequency_eV": 1.79, "resistivity_times_mean_free_path_along_best_axis_1e-16_ohm_m2": 35.6, "resistivity_times_mean_free_path_along_worst_axis_1e-16_ohm_m2": 40.2, "spin_polarisation_of_current_percent": 42}, "structure": {"cell": {"a": 4.872, "c": 19.78}, "sites": [["Y", "1a", 0, 0, 0], ["Y", "1b", 0, 0, 0.5], ["Y", "2g", 0, 0, 0.2537], ["Y", "4i", 0, 0.5, 0.1266], ["Y", "4i", 0, 0.5, 0.3763], ["Zr", "1c", 0.5, 0.5, 0], ["In", "1d", 0.5, 0.5, 0.5], ["In", "2h", 0.5, 0.5, 0.2539]], "relaxed_in": "r²SCAN", "starting_structure": "a calculated one from the Alexandria database"}, "ground_state": {"method": "r²SCAN", "program": "dft", "energy_above_hull_meV_per_atom": 64, "magnetic_order": "ferrimagnetic"}, "notes_on_the_results": {"notes": ["The plasma frequency is 1.79 eV in the ab plane and 1.77 along c, with a root mean square of 1.78.", "The resistivity times λ is 35.6 × 10⁻¹⁶ Ω m² in the ab plane and 40.2 along c, with a harmonic mean of 37.0.", "The mean plasma frequency is 1.50 eV for the majority spin and 0.96 eV for the minority spin, which add in squares. In these sums the two spins have 0.65 and 0.16 states per eV and atom, with root-mean-square velocities of 1.98 and 2.54 × 10⁵ m/s. With one relaxation time, the current's spin polarisation is 42%, in favour of the majority spin."]}, "run_times": {"this_property": ["r²SCAN single point with band energies, 10 runs (16 atoms, 484 k-points, spin-polarised): from 50 s (bands at 63 k-points) to 2.0 min (bands at 320 k-points) on 16 vCPUs (AMD EPYC), summing to 14 min.", "BoltzTraP2, band interpolation and Boltzmann transport, 5 runs (16 atoms): from 4 s (24 bands, 30 irreducible k-points) to 10 s (25 bands, 795 irreducible k-points) on 4 vCPUs (AMD EPYC), summing to 28 s.", "Together these used 3.8 vCPU-hours."]}}